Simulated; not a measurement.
{"formula": "SrBi2O4", "space_group": "C2/m", "property": "point defect", "of": {"defect": "Pb on Bi's site", "site": ["Bi", "4i", 0.4248, 0, 0.7258]}, "method": {"name": "HSE06 supercell at one k-point, with the atoms relaxed from where r²SCAN+rVV10 left them after a search in PBEsol, and corrected for its size, with r²SCAN+rVV10's changes of energy in a larger supercell of 140 atoms", "program": "VASP 6.6.1, with our DFT code for the band gap and the permittivities, and pydefect 0.10.1 for the correction", "known_error": "Only two deep acceptors' levels were checked, which were 0.06 and 0.13 eV deeper than measured; it binds localised holes less deeply than our study in r²SCAN, by up to 2 eV in the widest gaps; those tests had no larger supercell and no relaxation in the hybrid."}, "notes": ["Spin–orbit coupling is left out, and could move a level in the 6p shell of Pb by half an eV or more, though hardly one in its 6s shell.", "Only the nearest neighbours are listed, so longer bonds may be left out. An element's sites are numbered in the order in which the structure lists them.", "In such a compound of Bi, HSE06's gap may be too wide as well as too narrow, and the levels' depths err with it.", "The remaining notes are on the crystal's structure and ground state.", "Without spin–orbit coupling, a wide gap in r²SCAN+rVV10 of an oxide of Bi is typically within about 10% of the measured edge of absorption.", "With spin–orbit coupling a gap in r²SCAN+rVV10 is usually too narrow, so it needn't be nearer the real one than the gap without."], "values": {"host_band_gap_eV": 3.78, "stable_charges": [1, -1], "transition_levels": [{"charges": "+1/-1", "above_valence_band_eV": 1.21, "below_conduction_band_eV": 2.57}]}, "structure": {"cell": {"a": 19.22, "b": 4.328, "c": 5.991, "beta": 93.55}, "sites": [["Sr", "4i", 0.2349, 0, 0.2605], ["Bi", "4i", 0.101, 0, 0.8121], ["Bi", "4i", 0.4248, 0, 0.7258], ["O", "4i", 0.0914, 0, 0.1713], ["O", "4i", 0.2056, 0, 0.8501], ["O", "4i", 0.3267, 0, 0.5764], ["O", "4i", 0.4057, 0, 0.0739]], "relaxed_in": "r²SCAN+rVV10", "starting_structure": "a calculated one from the Materials Project"}, "ground_state": {"method": "r²SCAN+rVV10", "program": "our DFT code", "energy_above_hull_meV_per_atom": 0, "magnetic_order": "none"}, "notes_on_the_results": {"notes": ["Charges from +1 to −1 were calculated, in a supercell of 56 atoms whose images lie 10.5 Å apart. There, at one mean-value k-point, away from Γ, VASP relaxed 24 defect structures with PBEsol, and then, with r²SCAN+rVV10, the best at each charge that the defect held. A relaxation stops, often at its first step in the second functional, once it is predicted to gain under 4 meV more in the first or 8 meV in the second, and that gain is counted. One that runs out of steps may have up to 50 meV left. The size correction (after Kumagai and Oba) uses a static permittivity of 9 to 26 by axis. Each of two sites of Bi had its own search through the charges. The numbers here are for the site Bi2, on which the defect costs least in r²SCAN+rVV10, to within 0.05 eV, at a charge of 0.", "VASP then relaxed the perfect cell and four of the defect's structures in HSE06, on the same lattice but without dispersion forces. The perfect cell's atoms moved by up to 0.07 Å, which gained 0.13 eV, and the defect's structures were given the same moves beforehand. The valence-band top is the perfect cell's highest level, moved by r²SCAN's step from its k-point to the true top. The gap of 3.78 eV is HSE06's by our DFT code on r²SCAN's structure, plus the 0.05 eV by which relaxing widened it at the cell's k-point. These values leave out spin–orbit coupling, which narrows the ground state's gap by 0.17 eV.", "With r²SCAN+rVV10, VASP also relaxed the states that are stable or nearly so in a larger supercell, of 140 atoms whose images lie 14.5 Å apart, and corrected them likewise. That changed their energies by +0.06 eV at +1, +0.02 eV at 0 and −0.01 eV at −1. HSE06 wasn't run in that cell, and its energies at those charges are given the same changes.", "As the Fermi level rises through the gap, the defect's charge goes from +1 to −1. (+1/−1) lies 1.21 eV above the valence-band top and 2.57 eV below the conduction-band bottom. It takes more than one electron at once (negative U), and there the charge 0 lies 0.12 eV higher.", "Counting from the valence-band top, the study from r²SCAN+rVV10's energies, in HSE06's gap of 3.73 eV on r²SCAN's structure, has (+1/0) at 1.19 eV; (0/−1) at 1.21 eV. That study's energy at a charge of 0 isn't plain r²SCAN's, whose self-interaction tends to spread a carrier. The trapped hole's energy is taken from its orbital, as calculated in the same structure without that carrier.", "At a charge of −1, it has 4 O at 2.12 to 2.39 Å, where Bi had 4 O at 2.02 to 2.27 Å. At a charge of +1, it has 5 O at 2.03 to 2.21 Å, where Bi had 4 O at 2.02 to 2.27 Å, and lies 0.4 Å off the site, and 2 O atoms have moved 0.9 to 1.0 Å off their sites.", "The defect's own relaxation in HSE06 gained 0.06 eV at +1, 0.02 eV at 0 and 0.01 eV at −1. With self-interaction taken out, the study in r²SCAN traps a hole 1.21 eV from the valence-band top, at a charge of 0. Methods can differ by half an eV or more on such a carrier, even on one structure.", "The following capture's numbers are only for information, and aren't settled, since one of its two states isn't counted as stable. At a charge of 0 the defect can capture an electron from the conduction-band bottom, which frees 2.69 eV. The atoms then move, by 4.2 amu^½ Å in mass-weighted distance, and give 0.81 eV to phonons, so the emission peaks at 1.88 eV. Of that relaxation, 0.28 eV is the correction for the cell's size, mostly for the ions' polarisation beyond it. The motion and its forces are only those within the cell. By the forces that set off that motion, the phonons' mean energy is 46 meV, and so the Huang–Rhys factor is 18. That makes the band 0.45 eV wide at half its height in the cold, and 0.54 eV at 300 K. The two states' parabolas cross 1.1 eV up, which is the classical barrier to capture without light. Any error in HSE06's gap passes into these energies. This capture is at the level (0/−1), 1.09 eV above the valence-band top and 2.69 eV below the conduction-band bottom. That isn't among the levels above, since the state at a charge of 0 misses being stable by 0.12 eV where it comes nearest. In that state, with one unpaired electron and 60% of the atoms' spin on one O and one Pb, it has 4 O at 2.08 to 2.27 Å, where Bi had 4 O at 2.02 to 2.27 Å.", "The levels on the other site are only for information, and are from r²SCAN+rVV10's energies in the first supercell, counted from HSE06's valence-band top. On Bi1 it costs 0.01 eV more in mid-gap, and has (+1/0) unsettled at 0.53 eV; (0/−1) at 1.14 eV."]}, "run_times": {"this_property": ["Our DFT code, r²SCAN single point, 2 runs (14 atoms): 7 s (36 k-points) and 18 s (160 k-points) on 4 vCPUs (AMD EPYC).", "Our DFT code, r²SCAN single point with band energies (14 atoms, 36 k-points, bands at 94 k-points): 7 s on 16 vCPUs (AMD EPYC).", "Our DFT code, r²SCAN single point with band energies, 3 runs (14 atoms): from 8 s (100 k-points, bands at 4 k-points) to 13 s (36 k-points, bands at 32 k-points) on 4 vCPUs (AMD EPYC), summing to 32 s.", "Our DFT code, HSE06 single point with band energies (14 atoms, 25 k-points, bands at 9 k-points): 52 s on 16 vCPUs (AMD EPYC).", "Our DFT code, r²SCAN DFPT Γ-point phonons, permittivity and Born charges with their ground state (14 atoms, 36 k-points, further k-points of its own for the field's response): 56 s on 4 vCPUs (AMD EPYC 9R45).", "pydefect, finite-size charge corrections, 44 runs: 2 to 4 s each on 4 vCPUs, summing to 1.8 min.", "Its runs, timed or not, include those on the perfect crystal, and the semilocal search for the defect's structures."]}}